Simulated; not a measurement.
{"subject": "Diffusion of one Cu adatom at a B step (with a triangular microfacet) of Au(111)", "series": ["Adatoms at a B step (with a triangular microfacet) of Au(111), in which the adatom changes", "Cu adatoms at a B step (with a triangular microfacet) of metals' close-packed faces, in which the substrate's metal changes"], "substrate": "The cell has Au₉₆ and one adatom, in 11.60 × 13.60 Å at 90°, and is 25.6 Å high. It was cut from the fcc crystal (a = 4.101 Å in r²SCAN+rVV10), with close-packed rows along x, and its lowest 48 atoms are held. The slab is the vicinal (3 3 2) face, whose straight steps have no kinks and lie only five or six rows apart. The clean slab was relaxed in each semilocal method, also from one random shake, which found nothing lower by over 0.02 eV. No other reconstruction was tried, whatever the real face does.", "method": {"r²SCAN+rVV10": "Plane-wave PAW in the DFT code, with a cutoff of 450 eV (the middle of a smooth one), 3 × 3 k-points centred on Γ, Gaussian smearing of 0.15 eV extrapolated to zero, and a dipole correction. Sites and saddles were run without spin, unless a test of each found a lower magnetic state. Each site and saddle is converged to 0.03 eV/Å on DFT's own forces, and each saddle's DFT curvature along its path is negative or nearly zero, unless a doubt says otherwise. Forces had an SCF tolerance of 1e-6 eV an atom, which is looser than the default. Each energy had the default, and the program's search for lower electronic states.", "PBEsol": "Converged in the same way at its own lattice constant (-0.4%), with a cutoff of 420 eV. Its points began at r²SCAN+rVV10's, and it had no search of its own for other sites or paths.", "RPBE": "Converged in the same way at its own lattice constant (+2.4%), with a cutoff of 420 eV. Its points began at r²SCAN+rVV10's, and it had no search of its own for other sites or paths.", "search": "The learned potential PET-MAD-S v1.6.0, corrected to this case's 28 r²SCAN+rVV10 points, proposed the structures. From 19 unlike places it found 8 sites and traced 5 paths between sites, and 3 exchanges with one surface atom, of which DFT followed the lowest if it came within about 0.6 eV of the hops. Every energy here is DFT's, but which sites a saddle joins, and the stability of each point in other directions, rest on that corrected potential.", "left_out": "The energies have no zero-point or thermal part, and no spin–orbit coupling. The cell is neutral, and the surface has no defects but those named."}, "known_errors": ["Against 5 measured barriers along steps, r²SCAN+rVV10's median error is 35% (0.27 eV), and against 10 measured Ehrlich–Schwoebel barriers it is 0.15 eV (120% of their mean size), with 0.68 eV the worst. PBEsol's are 39% and 136%, and RPBE's 30% and 98%. Always guessing the median measured value would err by 18% and 0.05 eV (44%), so both miss our marks. It was noticed afterwards that one measured descent probably counts from a trap at the step's brink. Counted so, r²SCAN+rVV10's median error falls to 0.10 eV (85%), which still misses. Real steps have kinks, at which descent can be easier. On flat faces, mostly of metals, r²SCAN+rVV10's barriers have a median error of 26% against 87 measurements, which misses our mark of 20%.", "Against 26 measured adsorption energies of metal atoms, nearly all on metals, r²SCAN+rVV10's median error is 26% (0.53 eV; always guessing the measured median gives 15%), and it binds too strongly in 21. That misses our mark of 10%.", "A harder search from other starts, begun on another potential, was made for 7 random cases of this sort (1 slower one had not ended, and may do worse). It changed none of 27 barriers by over 0.03 eV, and 1 more had a value in only one of the searches. Rearranged structures are only met by chance, and it met one over 0.1 eV below the usual search's lowest in none of those cases.", "In 4 random cases at steps, one more layer with a finer k-mesh and more vacuum changed barriers by a mean of 0.02 eV (4% of their mean size) and at most 0.05 eV, and adsorption energies by a mean of 0.01 eV (1% or less of their mean size) and at most 0.01 eV. It changed one case's Ehrlich–Schwoebel barriers by more, from +0.09 to -0.06 eV by a hop, and from -0.07 to -0.16 by exchange. Wider terraces weren't tried. "], "meanings": "An adsorption energy is from the clean slab and the free atom, and is negative where the atom binds. The terrace's hop runs along the step, between the first and second rows behind the edge's own. A barrier for descending counts from the lowest site at the brink, or from the terrace's if the brink has none. An Ehrlich–Schwoebel barrier is the descent's saddle less that of the terrace's hop. In an exchange the adatom takes the place of an atom of the edge, and pushes it out to the step's foot. Exchange on the terrace and along the foot isn't covered, though on some (100) faces it is the terrace's easier move.", "energies_eV": {"barrier for hopping on the terrace": {"r²SCAN+rVV10": 0.105, "PBEsol": 0.128, "RPBE": 0.09}, "barrier for hopping along the step's foot": {"r²SCAN+rVV10": 0.255, "PBEsol": 0.266, "RPBE": 0.176}, "barrier for descending by a hop": {"r²SCAN+rVV10": 0.429, "PBEsol": 0.425, "RPBE": 0.332}, "Ehrlich–Schwoebel barrier, by a hop": {"r²SCAN+rVV10": 0.26, "PBEsol": 0.224, "RPBE": 0.149}, "barrier for descending by exchange": {"r²SCAN+rVV10": 0.187, "PBEsol": 0.27, "RPBE": 0.193}, "Ehrlich–Schwoebel barrier, by exchange": {"r²SCAN+rVV10": 0.018, "PBEsol": 0.068, "RPBE": 0.01}, "energy at the step's foot, from the terrace": {"r²SCAN+rVV10": -0.659, "PBEsol": -0.632, "RPBE": -0.435}, "adsorption energy at the step's foot": {"r²SCAN+rVV10": -3.711, "PBEsol": -3.643, "RPBE": -2.611}}, "agreement_between_methods": ["The barrier for hopping along the step's foot spans 0.090 eV among these 3 methods, or 39% of their mean size.", "The adsorption energy at the step's foot spans 1.100 eV among these 3 methods, or 33% of their mean size.", "Of descent by a hop and descent by exchange, descent by exchange is lower in r²SCAN+rVV10, PBEsol and RPBE.", "They agree on the sign of each energy that more than one of them gives."], "rates_per_second": {"about": "At 25, 100, 250 and 400 °C, for crossing one copy of that saddle from the site that its barrier counts from, by transition-state theory with no tunnelling or recrossing. Every method takes r²SCAN+rVV10's prefactors, which treat the adatom alone, on a held slab, as a quantum harmonic oscillator. The prefactors haven't been checked against measurements, and an error of 0.1 eV in a barrier changes a rate 49-fold at 25 °C and 5.6-fold at 400 °C.", "hopping on the terrace": {"prefactor": "2.6e12, 2.6e12, 2.6e12, 2.6e12 (from vibrations of 3.1, 3.6 and 5.7 THz at the site, and 4.4 and 5.7 THz across the saddle)", "note": "The barrier is under 3 kT from 100 °C in RPBE, and from 250 °C in r²SCAN+rVV10 and PBEsol. The motion is then no longer by separate hops, and the rate is only a scale.", "r²SCAN+rVV10": "4.3e10, 9.8e10, 2.5e11, 4.2e11", "PBEsol": "1.8e10, 4.8e10, 1.5e11, 2.8e11", "RPBE": "7.8e10, 1.6e11, 3.5e11, 5.5e11", "fastest_over_slowest": "4.4, 3.3, 2.3, 1.9"}, "hopping along the step's foot": {"prefactor": "2.2e12, 2.2e12, 2.2e12, 2.2e12 (from vibrations of 2.6, 4.2 and 5.4 THz at the site, and 4.7 and 5.8 THz across the saddle)", "r²SCAN+rVV10": "1.1e8, 7.9e8, 7.7e9, 2.7e10", "PBEsol": "7.0e7, 5.6e8, 6.0e9, 2.2e10", "RPBE": "2.3e9, 9.2e9, 4.4e10, 1.1e11", "fastest_over_slowest": "33, 16, 7.4, 4.7"}, "descending by a hop": {"prefactor": "2.8e12, 2.8e12, 2.8e12, 2.8e12 (from vibrations of 3.4, 3.4 and 5.7 THz at the site, and 4.2 and 5.6 THz across the saddle)", "r²SCAN+rVV10": "1.6e5, 4.5e6, 2.1e8, 1.7e9", "PBEsol": "1.8e5, 5.1e6, 2.2e8, 1.8e9", "RPBE": "6.9e6, 9.2e7, 1.8e9, 9.1e9", "fastest_over_slowest": "44, 20, 8.6, 5.3"}, "descending by exchange": {"prefactor": "2.6e12, 2.6e12, 2.6e12, 2.6e12 (assumed to be that for hopping on the terrace, so these rates may be tenfold off or more)", "r²SCAN+rVV10": "1.8e9, 7.7e9, 4.1e10, 1.0e11", "PBEsol": "7.0e7, 5.8e8, 6.5e9, 2.5e10", "RPBE": "1.4e9, 6.4e9, 3.6e10, 9.2e10", "fastest_over_slowest": "25, 13, 6.3, 4.2"}}, "sites_and_saddles_in_r²SCAN+rVV10": {"terrace site": {"nearest_neighbours_A": "2 Au at 2.49, 1 Au at 2.50", "distance_beyond_the_edge's_row_A": -3.1, "height_over_the_edge's_row_A": 1.97, "most_displaced_atom_of_the_slab": "Au, by 0.11 Å", "adatom's_Bader_charge_e": 0.33, "adatom's_Hirshfeld_moment_muB": 0.0, "change_in_the_work_function_eV": -0.3, "atoms_around_the_adatom_A": "Cu 0.00 0.00 0.00; Au 1.55 1.04 -1.64; Au -1.56 1.04 -1.64; Au 0.00 -1.41 -2.07; Au 0.00 3.37 -1.38; Au 2.91 -1.38 -2.06; Au -2.92 -1.38 -2.06"}, "saddle on the terrace": {"energy_over_the_terrace_site_eV": 0.105, "nearest_neighbours_A": "2 Au at 2.44, 1 Au at 2.81, 1 Au at 2.88", "distance_beyond_the_edge's_row_A": -3.63, "height_over_the_edge's_row_A": 1.93, "most_displaced_atom_of_the_slab": "Au, by 0.26 Å", "adatom's_Bader_charge_e": 0.34, "adatom's_Hirshfeld_moment_muB": 0.0, "change_in_the_work_function_eV": -0.26, "adatom's_rough_share_of_the_motion_along_the_path": 0.86, "atoms_around_the_adatom_A": "Cu 0.00 0.00 0.00; Au -0.90 -0.98 -2.05; Au 0.77 1.69 -1.59; Au 2.01 -0.85 -1.77; Au -2.14 1.41 -1.30; Au 0.64 -3.29 -2.34; Au 3.60 1.52 -1.47"}, "site at the brink": {"energy_over_the_terrace_site_eV": -0.063, "nearest_neighbours_A": "2 Au at 2.49, 1 Au at 2.50", "distance_beyond_the_edge's_row_A": -0.65, "height_over_the_edge's_row_A": 1.9, "most_displaced_atom_of_the_slab": "Au, by 0.09 Å", "adatom's_Bader_charge_e": 0.3, "adatom's_Hirshfeld_moment_muB": 0.0, "change_in_the_work_function_eV": -0.29, "atoms_around_the_adatom_A": "Cu 0.00 0.00 0.00; Au 0.00 -1.49 -1.99; Au -1.51 1.00 -1.71; Au 1.52 1.00 -1.71; Au -2.90 -1.45 -1.98; Au 2.90 -1.45 -1.98"}, "saddle of the descent by a hop": {"energy_over_the_terrace_site_eV": 0.365, "nearest_neighbours_A": "2 Au at 2.44", "distance_beyond_the_edge's_row_A": 1.03, "height_over_the_edge's_row_A": 1.66, "most_displaced_atom_of_the_slab": "Au, by 0.10 Å", "adatom's_Bader_charge_e": 0.27, "adatom's_Hirshfeld_moment_muB": 0.0, "change_in_the_work_function_eV": -0.27, "adatom's_rough_share_of_the_motion_along_the_path": 0.98, "atoms_around_the_adatom_A": "Cu 0.00 0.00 0.00; Au 1.53 -0.72 -1.76; Au -1.53 -0.72 -1.76; Au 0.00 0.89 -3.60; Au 0.00 -3.10 -2.05; Au -2.91 0.89 -3.64; Au 2.91 0.89 -3.64; Au 2.91 -3.14 -2.06; Au -2.91 -3.14 -2.06"}, "saddle of the descent by exchange": {"energy_over_the_terrace_site_eV": 0.124, "nearest_neighbours_A": "1 Au at 2.42, 1 Au at 2.46, 1 Au at 2.57, 1 Au at 2.78", "distance_beyond_the_edge's_row_A": -0.9, "height_over_the_edge's_row_A": 1.48, "most_displaced_atom_of_the_slab": "Au, by 0.91 Å, with its neighbours 1 Cu at 2.42, 1 Au at 2.67, 1 Au at 2.72, 1 Au at 2.82, 1 Au at 2.88 Å", "adatom's_Bader_charge_e": 0.33, "adatom's_Hirshfeld_moment_muB": 0.0, "change_in_the_work_function_eV": -0.12, "adatom's_rough_share_of_the_motion_along_the_path": 0.31, "atoms_around_the_adatom_A": "Cu 0.00 0.00 0.00; Au -0.42 2.05 -1.23; Au 1.23 -1.47 -1.54; Au -1.66 -1.28 -1.48; Au 2.28 1.06 -1.18; Au -3.09 1.13 -1.24; Au -0.29 0.22 -3.70"}, "site at the step's foot": {"energy_over_the_terrace_site_eV": -0.659, "nearest_neighbours_A": "1 Au at 2.46, 4 Au at 2.65", "distance_beyond_the_edge's_row_A": 2.37, "height_over_the_edge's_row_A": -0.28, "most_displaced_atom_of_the_slab": "Au, by 0.40 Å", "adatom's_Bader_charge_e": 0.35, "adatom's_Hirshfeld_moment_muB": 0.0, "change_in_the_work_function_eV": -0.05, "atoms_around_the_adatom_A": "Cu 0.00 0.00 0.00; Au 0.00 -0.89 -2.30; Au -1.43 1.67 -1.47; Au 1.43 1.67 -1.47; Au -1.43 -2.23 -0.09; Au 1.43 -2.23 -0.09; Au 2.92 -0.70 -1.96; Au -2.92 -0.70 -1.96"}, "saddle along the step's foot": {"energy_over_the_terrace_site_eV": -0.403, "nearest_neighbours_A": "1 Au at 2.47, 1 Au at 2.48, 2 Au at 2.60", "distance_beyond_the_edge's_row_A": 2.31, "height_over_the_edge's_row_A": -0.24, "most_displaced_atom_of_the_slab": "Au, by 0.21 Å", "adatom's_Bader_charge_e": 0.34, "adatom's_Hirshfeld_moment_muB": 0.0, "change_in_the_work_function_eV": -0.08, "adatom's_rough_share_of_the_motion_along_the_path": 0.72, "atoms_around_the_adatom_A": "Cu 0.00 0.00 0.00; Au 0.00 -2.47 -0.03; Au 0.00 1.82 -1.69; Au 1.47 -0.73 -2.01; Au -1.48 -0.72 -2.01; Au 2.88 -2.34 -0.13; Au -2.88 -2.34 -0.13; Au 2.90 1.74 -1.64; Au -2.90 1.74 -1.64"}}, "clean_surface": {"work_function_eV": {"r²SCAN+rVV10": 5.19, "PBEsol": 5.21, "RPBE": 4.96}}, "free_atom": {"moment_muB": {"r²SCAN+rVV10": 1.0, "PBEsol": 1.0, "RPBE": 1.0}}, "run_times": ["r²SCAN+rVV10 relaxation of a bulk metal in the DFT code (1 atoms): 8 s on 8 vCPUs (AMD EPYC).", "r²SCAN+rVV10 relaxation of a clean slab (96 atoms): 1,033 s on 16 vCPUs (Intel Xeon).", "search for sites and paths on the learned potential PET-MAD-S v1.6.0 (97 atoms): 259 s on 8 vCPUs (Intel Xeon).", "r²SCAN+rVV10 single points that steer the search in the DFT code, 4 runs (97 atoms): 186 to 856 s each on 16 vCPUs (AMD EPYC 9755, Intel Xeon, Intel Xeon Platinum 8488C).", "search for sites and paths on the learned potential PET-MAD-S v1.6.0, corrected to the DFT points so far, 3 runs (97 atoms): 288 to 524 s each on 8 vCPUs (AMD EPYC).", "r²SCAN+rVV10 points that settle a minimum, and its search for lower states, in the DFT code, 5 runs (97 atoms): 886 to 2,772 s each on 16 vCPUs (AMD EPYC, Intel Xeon, Intel Xeon 6975P-C, Intel Xeon Platinum 8488C).", "r²SCAN+rVV10 points that settle a saddle, and its search for lower states, in the DFT code, 4 runs (97 atoms): 958 to 3,424 s each on 16 vCPUs (AMD EPYC, AMD EPYC 9755, Intel Xeon, Intel Xeon Platinum 8488C).", "r²SCAN+rVV10 single point of a clean slab, with the search for lower states, in the DFT code (96 atoms): 1,670 s on 16 vCPUs (Intel Xeon).", "r²SCAN+rVV10 states of a free atom in the DFT code (1 atoms): 31 s on 8 vCPUs (AMD EPYC).", "r²SCAN+rVV10 single points for the adatom's vibrations in the DFT code, 6 runs (97 atoms): 775 to 1,791 s each on 16 vCPUs (AMD EPYC 9755, Intel Xeon).", "PBEsol relaxation of a bulk metal in the DFT code (1 atoms): 7 s on 8 vCPUs (AMD EPYC).", "PBEsol relaxation of a clean slab, 2 runs (96 atoms): 101 to 1,015 s each on 16 vCPUs (Intel Xeon, Intel Xeon 6975P-C).", "PBEsol single point of a clean slab, with the search for lower states, in the DFT code (96 atoms): 1,478 s on 16 vCPUs (Intel Xeon).", "PBEsol states of a free atom in the DFT code (1 atoms): 11 s on 8 vCPUs (AMD EPYC).", "PBEsol points that settle a minimum, and its search for lower states, in the DFT code, 3 runs (97 atoms): 599 to 705 s each on 16 vCPUs (AMD EPYC 9755, Intel Xeon, Intel Xeon 6975P-C).", "PBEsol points that settle a saddle, and its search for lower states, in the DFT code, 4 runs (97 atoms): 460 to 508 s each on 16 vCPUs (AMD EPYC).", "RPBE relaxation of a bulk metal in the DFT code (1 atoms): 7 s on 8 vCPUs (AMD EPYC).", "RPBE relaxation of a clean slab, 2 runs (96 atoms): 78 to 1,030 s each on 16 vCPUs (AMD EPYC, Intel Xeon Platinum 8488C).", "RPBE single point of a clean slab, with the search for lower states, in the DFT code (96 atoms): 596 s on 16 vCPUs (Intel Xeon).", "RPBE states of a free atom in the DFT code (1 atoms): 11 s on 8 vCPUs (AMD EPYC).", "RPBE points that settle a minimum, and its search for lower states, in the DFT code, 3 runs (97 atoms): 461 to 627 s each on 16 vCPUs (AMD EPYC, Intel Xeon).", "RPBE points that settle a saddle, and its search for lower states, in the DFT code, 4 runs (97 atoms): 374 to 1,087 s each on 16 vCPUs (AMD EPYC, Intel Xeon)."]}